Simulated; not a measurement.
{"formula": "Bi2MgF12", "space_group": "P-1", "property": "band gap under pressure", "method": {"name": "r²SCAN+rVV10, from cells of slightly less and more volume with the shape and atoms relaxed, at 0 K", "program": "dft", "known_error": "In our tests of r²SCAN on nine mostly stiff crystals without moments, the gap's dE/d ln V was on average 1.0 eV from the measured one and its dE/dP 7 meV per GPa, though a soft crystal's error per GPa can be many times that."}, "notes": ["Its molecules, chains or layers are only weakly bound to one another, so the modulus, and any slope per GPa, is rough.", "The slopes leave out spin–orbit coupling, which can change them.", "The remaining notes are on the crystal's structure and ground state.", "The gap of a halide in r²SCAN+rVV10 is typically 25 to 35% too narrow, by our tests."], "caution": "Some of these results are doubtful; see the notes after them.", "structure": {"cell": {"a": 4.993, "b": 5.431, "c": 8.578, "alpha": 74.06, "beta": 89.55, "gamma": 63.44}, "sites": [["Bi", "2i", 0.2657, 0.5171, 0.7271], ["Mg", "1a", 0, 0, 0], ["F", "2i", -0.0012, 0.7433, 0.8737], ["F", "2i", 0.0507, 0.2481, 0.4617], ["F", "2i", 0.0633, 0.2571, 0.8044], ["F", "2i", 0.4433, 0.7539, 0.0599], ["F", "2i", 0.4455, 0.7507, 0.3805], ["F", "2i", 0.4688, 0.759, 0.7126]], "relaxed_in": "r²SCAN+rVV10", "starting_structure": "a guess, made by putting other elements into another crystal's structure, and relaxing or resizing it with learned potentials"}, "values": {"gap_slope_with_pressure_meV_per_GPa": -33.2, "gap_slope_with_log_volume_eV": 0.9, "least_direct_gap_slope_with_log_volume_eV": 0.9, "hydrostatic_bulk_modulus_GPa": 27.0}, "ground_state": {"method": "r²SCAN+rVV10", "program": "dft", "energy_above_hull_meV_per_atom": 0, "band_gap_eV": 3.15, "band_gap_with_spin_orbit_eV": 3.19, "magnetic_order": "none"}, "notes_on_the_results": {"notes": ["With 2% less and more volume (steps of 0.02 in ln V), and the shape and atoms relaxed, the pressure changes by +0.59 and −0.49 GPa, which is a bulk modulus of 27.0 GPa. Each 1% of volume changes a by 0.39%, b by 0.22% and c by 0.43%, and the angles too.", "The r²SCAN+rVV10 gap changes by −17 meV when squeezed and by +19 meV when stretched, so dE/d ln V is 0.90 eV and dE/dP is −33.2 meV per GPa.", "The gap stays direct, so the least direct gap has nearly the same slope.", "A slope of under 1 eV in the volume is within the method's error, so even its sign is unsure.", "The remaining notes are on the crystal's structure and ground state.", "Learned potentials relaxed some other structures of this formula and put them higher, and DFT didn't calculate them, so one may still be lower."]}, "run_times": {"this_property": ["r²SCAN+rVV10 relaxation in a fixed cell, 11 runs (15 atoms, 224 k-points): from 14 s (1 step) to 39 s (5 steps) on 16 vCPUs (AMD EPYC), summing to 5.0 min.", "r²SCAN+rVV10 single point with band energies, 3 runs (15 atoms, bands at 88 k-points): from 9 s (60 k-points) to 9 s (48 k-points) on 16 vCPUs (AMD EPYC), summing to 27 s.", "Together these used 87 vCPU-minutes."]}}